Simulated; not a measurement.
{"formula": "TaMnPt14", "space_group": "P4/mmm", "property": "Bader charges", "method": {"name": "r²SCAN, with Bader's analysis of the density", "program": "our DFT code", "known_error": "In our tests on over 100 crystals, our DFT code's and VASP's mean charges of an element differed by 0.01 e in the median, and by about 0.3 e at most, in perchlorates, where our DFT code's match a calculation with all the electrons."}, "notes": ["Sites are numbered by element in the order of the structure's list, and are given only where an element's atoms differ by 0.05 e or more.", "A Bader charge is not an oxidation state: in a salt it's usually smaller, and in an alloy it also counts how the atoms share the space.", "Our own script averages the atoms' charges, and gives any maximum of the density on a bond between two like atoms of a non-metal or metalloid to those atoms.", "Electrons between the atoms, as in an electride, count as an atom's unless the density has a maximum there.", "The values leave out spin–orbit coupling.", "The remaining notes are on the crystal's structure and ground state.", "r²SCAN can give a metal moments that are too large, or that the real one lacks, and can choose the wrong order."], "structure": {"cell": {"a": 5.557, "c": 7.924}, "sites": [["Ta", "1a", 0, 0, 0], ["Mn", "1c", 0.5, 0.5, 0], ["Pt", "1b", 0, 0, 0.5], ["Pt", "1d", 0.5, 0.5, 0.5], ["Pt", "2e", 0, 0.5, 0.5], ["Pt", "2f", 0, 0.5, 0], ["Pt", "8r", 0.2495, 0.2495, 0.2434]], "relaxed_in": "r²SCAN", "starting_structure": "a calculated one from the Alexandria database"}, "values": {"mean_charges_e": {"Ta": 1.89, "Mn": 1.14, "Pt": -0.22}, "charges_of_unlike_sites_e": {"Pt1": -0.02, "Pt2": -0.12, "Pt3": -0.06, "Pt4": -0.39, "Pt5": -0.25}, "mean_basin_volumes_Å3": {"Ta": 11.3, "Mn": 9.5, "Pt": 16.0}}, "ground_state": {"method": "r²SCAN", "program": "our DFT code", "energy_above_hull_meV_per_atom": 36, "magnetic_order": "antiferromagnetic"}, "run_times": {"this_property": ["Our DFT code, r²SCAN single point with Bader charges (32 atoms, 432 k-points, spin-polarised): 3.5 min on 16 vCPUs (Intel Xeon)."]}}